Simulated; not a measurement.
{"formula": "La8As3PTe4", "space_group": "R-3m", "property": "plasma frequency and Fermi velocity", "method": {"name": "r²SCAN+rVV10", "program": "The DFT code and BoltzTraP2 26.3.1", "known_error": "In our tests on 28 metals, its plasma frequencies missed the measured ones by 13% in the median and were mostly too high, most of all in the magnets Fe and FeSn, at 1.7 and 2.6 times the measured."}, "notes": ["BoltzTraP2 interpolated the bands from 2496 irreducible k-points. The sums over the Fermi surface are at 300 K, without spin–orbit coupling. The plasma frequency is Drude's, unscreened. All electrons are taken to have one mean free path λ, which isn't calculated. Correlations that make electrons heavier are left out."], "values": {"plasma_frequency_eV": 3.33, "rms_fermi_velocity_1e5_m_per_s": 5.45, "resistivity_times_mean_free_path_1e-16_ohm_m2": 25.3, "lowest_plasma_frequency_eV": 2.82, "highest_plasma_frequency_eV": 3.56, "resistivity_times_mean_free_path_along_best_axis_1e-16_ohm_m2": 22.3, "resistivity_times_mean_free_path_along_worst_axis_1e-16_ohm_m2": 34.3}, "structure": {"cell": {"a": 8.816, "c": 22.286}, "sites": [["La", "6c", 0, 0, 0.2412], ["La", "18h", 0.1647, 0.8353, 0.5737], ["As", "9d", 0.5, 0, 0.5], ["P", "3b", 0, 0, 0.5], ["Te", "3a", 0, 0, 0], ["Te", "9e", 0.5, 0, 0]], "relaxed_in": "r²SCAN+rVV10", "starting_structure": "a calculated one from the Alexandria database"}, "ground_state": {"method": "r²SCAN+rVV10", "program": "dft", "energy_above_hull_meV_per_atom": 1, "magnetic_order": "none"}, "notes_on_the_results": {"notes": ["The plasma frequency is 3.56 eV in the ab plane and 2.82 along c, with a root mean square of 3.33. On their own k-mesh, these sums have 0.45 states per eV and atom at the Fermi level.", "The resistivity times λ is 22.3 × 10⁻¹⁶ Ω m² in the ab plane and 34.3 along c, with a harmonic mean of 25.3."]}, "run_times": {"this_property": ["r²SCAN+rVV10 single point with band energies, 12 runs (16 atoms, 98 k-points): from 13 s (bands at 28 k-points) to 2.8 min (bands at 1,248 k-points) on 16 vCPUs (AMD EPYC), summing to 18 min.", "BoltzTraP2, band interpolation and Boltzmann transport, 6 runs (16 atoms): from 3 s (6 bands, 28 irreducible k-points) to 52 s (6 bands, 2,496 irreducible k-points) on 4 vCPUs (AMD EPYC), summing to 71 s.", "Together these used 4.9 vCPU-hours."]}}